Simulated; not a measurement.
{"formula": "Li3GaGeO5", "space_group": "Pna2_1", "property": "refractive index and optical absorption", "method": {"name": "r²SCAN by independent particles, moved to HSE06's gap, without excitons, local fields, phonons or spin–orbit coupling", "program": "dft", "known_error": "In our tests on 54 crystals with direct gaps over 1.2 eV, it missed the refractive index measured below the gap by 3% on average, while Abbe numbers were about a quarter too high, and absorption near the edge was often only half the measured."}, "notes": ["The remaining notes are on the crystal's structure and ground state.", "The gap in r²SCAN is typically 20 to 30% too narrow, by our tests."], "values": {"refractive_index_at_long_wavelengths": 1.69, "electronic_permittivity": 2.85, "refractive_index_at_589_nm": 1.71, "refractive_index_at_589_nm_by_polarisation": {"along a": 1.71, "along b": 1.7, "along c": 1.71}, "birefringence_at_long_wavelengths": 0.01, "birefringence_at_589_nm": 0.011, "abbe_number": 49, "onset_of_direct_absorption_at_1_per_μm_eV": 5.34, "onset_above_band_gap_eV": 0.05, "onset_of_direct_absorption_at_10_per_μm_eV": 6.15, "direct_absorption_at_589_nm_per_μm": 0, "efficiency_of_an_ideal_solar_cell_0.5_μm_thick_by_direct_absorption_percent": 0.0}, "structure": {"cell": {"a": 5.448, "b": 15.779, "c": 4.932}, "sites": [["Li", "4a", 0.161, 0.0045, 0], ["Li", "4a", 0.1705, 0.1969, 0.0028], ["Li", "4a", 0.1758, 0.5967, 0.0028], ["Ga", "4a", 0.1699, 0.7993, 0.0033], ["Ge", "4a", 0.1608, 0.4035, 0.9977], ["O", "4a", 0.1416, 0.6021, 0.3948], ["O", "4a", 0.1531, 0.2052, 0.4007], ["O", "4a", 0.1795, 0.9919, 0.3932], ["O", "4a", 0.1792, 0.3946, 0.3606], ["O", "4a", 0.183, 0.8089, 0.3808]], "relaxed_in": "r²SCAN", "starting_structure": "a calculated one from the Materials Project"}, "ground_state": {"method": "r²SCAN", "program": "dft", "energy_above_hull_meV_per_atom": 0, "magnetic_order": "none"}, "notes_on_the_results": {"notes": ["Every transition is moved up by 1.15 eV, which makes the least direct gap 5.29 eV, as in HSE06. That is also its band gap.", "The transition across r²SCAN's least direct gap, at Γ, is allowed: its Kane energy 2|p|²/m is 1.52 eV, as a mean over polarisations (0.00 along a, 0.00 along b and 4.6 along c). That is summed over the 2 transitions within about 0.03 eV of the lowest.", "Some polarisation reaches 1 per μm at 5.30 eV, and at 5.49 eV all of them do, a spread of 0.20 eV. By axis, it is first reached at 5.37 eV along a, 5.49 eV along b and 5.30 eV along c.", "Up to 12 eV, the mean ε₂, smoothed by 0.1 eV, has a peak of 2.1 at 8.7 eV.", "The onsets share the error of HSE06's gap. In our tests on crystals other than halides to which it gave 4 to 6 eV, HSE06 missed 14 measured band gaps by 0.4 eV on average, nearly always too narrow, and 28 edges of absorption by as much, either way."]}, "run_times": {"this_property": ["HSE06 single point with band energies (40 atoms, 12 k-points, bands at 8 k-points): 40 s on 16 vCPUs (AMD EPYC).", "r²SCAN single point with independent-particle optics (40 atoms, 36 k-points, 233 bands, k·p interpolation between the k-points): 2.8 min on 4 vCPUs (AMD EPYC).", "r²SCAN single point with independent-particle optics (40 atoms, 36 k-points, 1 k-point for the optics, 62 empty bands): 83 s on 4 vCPUs (AMD EPYC).", "Together these used 27 vCPU-minutes."]}}